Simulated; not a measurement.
{"series": "The ions of Cu(thf)X, in the gas", "what_changes": "the ligand X", "about": "These values are gathered from the members' own records, and the series may have further members that aren't given here. A pair of members is compared in the methods that have both. The methods disagree on it if two put it in opposite orders, each by more than any stated margin, and it's otherwise too close to tell if one is within that margin. Signs are counted likewise. A percentage is null where the mean size is within the margin. Agreement between methods doesn't show that they're right.", "quantities": [{"quantity": "the vertical ionisation energy, in eV", "methods_and_checks": ["Single points in PySCF, in a triple-zeta basis with diffuse functions (quadruple zeta for CCSD(T)), on ωB97X-D3(BJ) structures, with a shared spin–orbit shift and, unless the value is vertical, zero-point energy. A member may never have been made. The check that follows covers only the members that are marked as within it. On 24 measured vertical ionisation energies of transition metals' compounds (d⁰ and d¹⁰ halides and oxides, metallocenes and two carbonyls), ωB97M-V is off by a mean of 0.22 eV (2.3%), which passes the limit of 5% that was set beforehand, as do its trends."], "members": [{"member": "CuCp(thf) (X = Cp)", "ωB97M-V": 6.93, "PBE0-D3(BJ)": 6.8, "r²SCAN-D4": 6.69, "B2GP-PLYP-D3(BJ)": 6.95}, {"member": "CuCl(thf) (X = Cl)", "note": "The double hybrid lies 0.73 eV outside the other functionals' range for this value. Either side may be wrong, as where one determinant describes a species badly. In B2GP-PLYP-D3(BJ) and CCSD(T), CuCl(thf)⁺ at the neutral's structure slid away from the electronic state that it started in.", "ωB97M-V": 8.7, "PBE0-D3(BJ)": 8.49, "r²SCAN-D4": 8.31, "B2GP-PLYP-D3(BJ)": 9.43, "CCSD(T)": 9.02}, {"member": "Cu(acac)(thf) (X = acac, acetylacetonato)", "note": "The double hybrid lies 0.69 eV outside the other functionals' range for this value. Either side may be wrong, as where one determinant describes a species badly.", "ωB97M-V": 6.84, "PBE0-D3(BJ)": 6.58, "r²SCAN-D4": 6.41, "B2GP-PLYP-D3(BJ)": 7.53}], "agreement": {"margin": 0.05, "all methods": {"on_each_member's_sign": {"agree": 3, "disagree": 0}, "on_each_pair's_order": {"agree": 2, "disagree": 1}}, "PBE0-D3(BJ) against ωB97M-V": {"on_each_member's_sign": {"agree": 3, "disagree": 0}, "on_each_pair's_order": {"agree": 3, "disagree": 0}, "mean_difference": -0.2, "mean_absolute_difference_as_percent_of_the_mean_size": 2.7, "mean_absolute_difference_in_changes_between_members_as_percent_of_their_mean_size": 7.0}, "r²SCAN-D4 against ωB97M-V": {"on_each_member's_sign": {"agree": 3, "disagree": 0}, "on_each_pair's_order": {"agree": 3, "disagree": 0}, "mean_difference": -0.353, "mean_absolute_difference_as_percent_of_the_mean_size": 4.7, "mean_absolute_difference_in_changes_between_members_as_percent_of_their_mean_size": 10.2}, "B2GP-PLYP-D3(BJ) against ωB97M-V": {"on_each_member's_sign": {"agree": 3, "disagree": 0}, "on_each_pair's_order": {"agree": 2, "disagree": 1}, "mean_difference": 0.48, "mean_absolute_difference_as_percent_of_the_mean_size": 6.4, "mean_absolute_difference_in_changes_between_members_as_percent_of_their_mean_size": 38.2}}}, {"quantity": "the adiabatic ionisation energy, in eV", "methods_and_checks": ["Single points in PySCF, in a triple-zeta basis with diffuse functions (quadruple zeta for CCSD(T)), on ωB97X-D3(BJ) structures, with a shared spin–orbit shift and, unless the value is vertical, zero-point energy. A member may never have been made. Each ion has the lowest form that any start reached. Other isomers weren't searched for, and may lie lower. The check that follows covers only the members that are marked as within it. On 23 measured adiabatic ionisation energies of transition metals' compounds (small oxides, carbonyls, Cp compounds and three monofluorides), ωB97M-V is off by a mean of 0.22 eV (2.9%), which passes the limit of 5% that was set beforehand, as do its trends."], "members": [{"member": "CuCp(thf) (X = Cp)", "note": "The double hybrid lies 0.66 eV outside the other functionals' range for this value. Either side may be wrong, as where one determinant describes a species badly. In B2GP-PLYP-D3(BJ) the adiabatic ionisation energy is above the vertical one, by up to 0.19 eV in electronic energy, which a method's own lowest structures and states couldn't give. These are single points on ωB97X-D3(BJ)'s, so at least one of the two values is poor there.", "ωB97M-V": 6.48, "PBE0-D3(BJ)": 6.37, "r²SCAN-D4": 6.25, "B2GP-PLYP-D3(BJ)": 7.13}, {"member": "CuCl(thf) (X = Cl)", "note": "The double hybrid lies 0.80 eV outside the other functionals' range for this value. Either side may be wrong, as where one determinant describes a species badly.", "ωB97M-V": 8.47, "PBE0-D3(BJ)": 8.26, "r²SCAN-D4": 8.03, "B2GP-PLYP-D3(BJ)": 9.27, "CCSD(T)": 8.69}, {"member": "Cu(acac)(thf) (X = acac, acetylacetonato)", "ωB97M-V": 6.36, "PBE0-D3(BJ)": 6.13, "r²SCAN-D4": 5.96, "B2GP-PLYP-D3(BJ)": 6.95}], "agreement": {"margin": 0.05, "all methods": {"on_each_member's_sign": {"agree": 3, "disagree": 0}, "on_each_pair's_order": {"agree": 3, "disagree": 0}}, "PBE0-D3(BJ) against ωB97M-V": {"on_each_member's_sign": {"agree": 3, "disagree": 0}, "on_each_pair's_order": {"agree": 3, "disagree": 0}, "mean_difference": -0.183, "mean_absolute_difference_as_percent_of_the_mean_size": 2.6, "mean_absolute_difference_in_changes_between_members_as_percent_of_their_mean_size": 5.7}, "r²SCAN-D4 against ωB97M-V": {"on_each_member's_sign": {"agree": 3, "disagree": 0}, "on_each_pair's_order": {"agree": 3, "disagree": 0}, "mean_difference": -0.357, "mean_absolute_difference_as_percent_of_the_mean_size": 5.0, "mean_absolute_difference_in_changes_between_members_as_percent_of_their_mean_size": 10.0}, "B2GP-PLYP-D3(BJ) against ωB97M-V": {"on_each_member's_sign": {"agree": 3, "disagree": 0}, "on_each_pair's_order": {"agree": 3, "disagree": 0}, "mean_difference": 0.68, "mean_absolute_difference_as_percent_of_the_mean_size": 9.6, "mean_absolute_difference_in_changes_between_members_as_percent_of_their_mean_size": 10.0}}}, {"quantity": "the adiabatic electron affinity, in eV", "methods_and_checks": ["Single points in PySCF, in a triple-zeta basis with diffuse functions (quadruple zeta for CCSD(T)), on ωB97X-D3(BJ) structures, with a shared spin–orbit shift and, unless the value is vertical, zero-point energy. A member may never have been made. Each ion has the lowest form that any start reached. Other isomers weren't searched for, and may lie lower. The check that follows covers only the members that are marked as within it. On 36 measured adiabatic electron affinities of transition metals' compounds (mostly oxides and carbonyls, with only two halides), ωB97M-V is off by a mean of 0.20 eV (9.8%), which passes the limit of 12% that was set beforehand, as do its trends."], "members": [{"member": "CuCp(thf) (X = Cp)", "note": "CuCp(thf)⁻ has 1 stretched or broken Cu–O bond (5.81 Å). Without the long bond, its pieces are C5H5Cu (Hirshfeld charge -0.90) and C4H8O (Hirshfeld charge -0.10). So this value isn't comparable with an intact ion's. In ωB97M-V the anion lies above the neutral and a free electron, so it's at best metastable.", "ωB97M-V": -0.07, "PBE0-D3(BJ)": 0.08, "r²SCAN-D4": 0.06, "B2GP-PLYP-D3(BJ)": -0.12}, {"member": "CuCl(thf) (X = Cl)", "note": "CuCl(thf)⁻ has 1 stretched or broken Cu–O bond (5.45 Å). Without the long bond, its pieces are CuCl (Hirshfeld charge -0.84) and C4H8O (Hirshfeld charge -0.16). So this value isn't comparable with an intact ion's.", "ωB97M-V": 0.21, "PBE0-D3(BJ)": 0.31, "r²SCAN-D4": 0.3, "B2GP-PLYP-D3(BJ)": 0.1, "CCSD(T)": 0.04}, {"member": "Cu(acac)(thf) (X = acac, acetylacetonato)", "note": "Cu(acac)(thf)⁻ has 1 stretched or broken Cu–O bond (5.84 Å). Without the long bond, its pieces are C5H7CuO2 (Hirshfeld charge -0.92) and C4H8O (Hirshfeld charge -0.08). So this value isn't comparable with an intact ion's. In ωB97M-V the anion lies above the neutral and a free electron, so it's at best metastable.", "ωB97M-V": -0.21, "PBE0-D3(BJ)": -0.11, "r²SCAN-D4": -0.11, "B2GP-PLYP-D3(BJ)": -0.32}], "agreement": {"margin": 0.05, "all methods": {"on_each_member's_sign": {"agree": 1, "disagree": 1, "too_close_to_tell": 1}, "on_each_pair's_order": {"agree": 3, "disagree": 0}}, "PBE0-D3(BJ) against ωB97M-V": {"on_each_member's_sign": {"agree": 2, "disagree": 1}, "on_each_pair's_order": {"agree": 3, "disagree": 0}, "mean_difference": 0.117, "mean_absolute_difference_as_percent_of_the_mean_size": 71.4, "mean_absolute_difference_in_changes_between_members_as_percent_of_their_mean_size": 11.9}, "r²SCAN-D4 against ωB97M-V": {"on_each_member's_sign": {"agree": 2, "disagree": 1}, "on_each_pair's_order": {"agree": 3, "disagree": 0}, "mean_difference": 0.107, "mean_absolute_difference_as_percent_of_the_mean_size": 65.3, "mean_absolute_difference_in_changes_between_members_as_percent_of_their_mean_size": 9.5}, "B2GP-PLYP-D3(BJ) against ωB97M-V": {"on_each_member's_sign": {"agree": 3, "disagree": 0}, "on_each_pair's_order": {"agree": 3, "disagree": 0}, "mean_difference": -0.09, "mean_absolute_difference_as_percent_of_the_mean_size": 55.1, "mean_absolute_difference_in_changes_between_members_as_percent_of_their_mean_size": 14.3}}}, {"quantity": "the peak of the total cross section for ionisation by electrons, in Å²", "methods_and_checks": ["The binary-encounter-Bethe (BEB) model, on PySCF's Hartree–Fock orbitals with its threshold moved to DFT's ionisation energy, or on G₀W₀'s levels from ωB97X-D3(BJ). Both have core potentials beyond Ne. On 1 measured peak cross section of a transition metal's compound, BEB on Hartree–Fock's levels is off by 0.30 Å² (2.0%), but that is too few to judge."], "members": [{"member": "CuCp(thf) (X = Cp)", "BEB on Hartree–Fock's levels": 24.9, "BEB on G₀W₀'s levels": 29.2}, {"member": "CuCl(thf) (X = Cl)", "BEB on Hartree–Fock's levels": 16.8, "BEB on G₀W₀'s levels": 18.7}, {"member": "Cu(acac)(thf) (X = acac, acetylacetonato)", "BEB on Hartree–Fock's levels": 28.1, "BEB on G₀W₀'s levels": 33.6}], "agreement": {"BEB on G₀W₀'s levels against BEB on Hartree–Fock's levels": {"on_each_member's_sign": {"agree": 3, "disagree": 0}, "on_each_pair's_order": {"agree": 3, "disagree": 0}, "mean_difference": 3.9, "mean_absolute_difference_as_percent_of_the_mean_size": 16.8, "mean_absolute_difference_in_changes_between_members_as_percent_of_their_mean_size": 31.9}}}, {"quantity": "the mean static electronic polarisability, in Å³", "methods_and_checks": ["ωB97M-V without its VV10 term, in PySCF, with all electrons in x2c-TZVPPall and diffuse functions. The polarisability is the electronic part alone, from the dipole in small static fields. The check that follows covers only the members that are marked as within it. On 16 measured polarisabilities (of hydrides, halides, three metallocenes and OsO4), ωB97M-V is off by a mean of 0.31 Å³ (3.6%), which passes the limit of 6% that was set beforehand, as do its trends."], "members": [{"member": "CuCp(thf) (X = Cp)", "ωB97M-V": 18.9}, {"member": "CuCl(thf) (X = Cl)", "ωB97M-V": 13.3}, {"member": "Cu(acac)(thf) (X = acac, acetylacetonato)", "ωB97M-V": 21.7}]}]}